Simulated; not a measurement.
{"formula": "TiNi4Rh", "space_group": "F-43m", "property": "magnetocrystalline anisotropy and orbital moments", "method": {"name": "r²SCAN with spin–orbit coupling, by second variation with a local stand-in for r²SCAN's exchange–correlation kernel in the spins' response", "program": "dft", "known_error": "We haven't tested its orbital moments against measurements."}, "notes": ["Orbital moments are means over a site's atoms, within atomic spheres, in second variation, and positive where parallel to the atom's spin.", "The finest k-mesh has 512 points, with 52 empty bands and a smearing of 0.1 eV.", "The remaining notes are on the crystal's structure and ground state.", "r²SCAN can give a metal moments that are too large, or that the real one lacks, and can choose the wrong order."], "caution": "The crystal's structure or ground state is in some doubt; see the notes after the results.", "structure": {"cell": {"a": 6.575}, "sites": [["Ti", "4a", 0, 0, 0], ["Ni", "16e", 0.6242, 0.6242, 0.6242], ["Rh", "4c", 0.25, 0.25, 0.25]], "relaxed_in": "r²SCAN", "starting_structure": "a calculated one from the Alexandria database"}, "values": {"anisotropy_constant_MJ_per_m3": null, "spin_magnetisation_T": 0.3, "orbital_moments_μB": {"spins along a": {"Ti": -0.006, "Ni": 0.026, "Rh": 0.045}}}, "ground_state": {"method": "r²SCAN", "program": "dft", "energy_above_hull_meV_per_atom": 83, "magnetic_order": "ferrimagnetic"}, "notes_on_the_results": {"notes": ["In the calculated order, spins are parallel out to 2.34 Å, and opposed in all of the Ni–Ti pairs at 2.73 Å and in all of the Rh–Ti pairs at 2.85 Å. The real crystal's pattern can be another.", "Spin–orbit coupling is added to the collinear state by second variation. In r²SCAN the spin moments within atomic spheres are Ti −0.32, Ni 0.50, Rh 0.49 μB.", "The crystal and its order are cubic, so to second order in the coupling no direction is favoured. The fourth-order constant that is left isn't calculated. In a metal it is usually some hundredths of a MJ/m³, but can be much more where an atom has a large orbital moment.", "The remaining notes are on the crystal's structure and ground state.", "The ground state leaves out spin–orbit coupling, which is strong on Rh, and can change or remove the moments, and with them the order and any gap."]}, "run_times": {"this_property": ["r²SCAN single point with force-theorem magnetic anisotropy (6 atoms, 8×8×8 k-mesh, spin-polarised): 46 s on 4 vCPUs (Intel Xeon)."]}}